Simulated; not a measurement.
{"formula": "Pb2PdBr6", "space_group": "P2_1/c", "property": "spin–orbit splittings at the band edges", "method": {"name": "r²SCAN with spin–orbit coupling", "program": "dft", "known_error": "In our tests on 11 semiconductors with no atom heavier than tellurium, r²SCAN's split-off energies were typically 5% under the measured ones (in Carrier and Wei, arXiv:cond-mat/0403409), while its gaps are usually too narrow, and its spin splittings have had only one test against measurement (Sakano et al., arXiv:1205.3005)."}, "notes": ["The bands, and so the gap, were made self-consistent with spin–orbit coupling, with no atom moved.", "The crystal has an inversion, which with time reversal keeps every level twofold, so no band's spins are split.", "Coordinates of k are in the reciprocal axes of the conventional cell.", "The remaining notes are on the crystal's structure and ground state.", "In our tests on compounds of Rh, Ir, Pd, Pt or Au with oxygen or a halogen, the gap in r²SCAN+rVV10 was typically 30 to 50% narrower than HSE06's, which may itself be too wide."], "structure": {"cell": {"a": 9.493, "b": 6.612, "c": 8.338, "beta": 90.5}, "sites": [["Pb", "4e", 0.2771, 0.0459, 0.6174], ["Pd", "2a", 0, 0, 0], ["Br", "4e", 0.0537, 0.193, 0.3453], ["Br", "4e", 0.2452, 0.6156, 0.4737], ["Br", "4e", 0.4418, 0.1466, 0.327]], "relaxed_in": "r²SCAN+rVV10", "starting_structure": "a calculated one from the Materials Project"}, "values": {"r²SCAN_gap_without_the_coupling_eV": 1.35, "r²SCAN_gap_with_the_coupling_eV": 1.31, "valence_top_at": "near k = (0.08, 0, 0.17)", "conduction_bottom_at": "near k = (0.5, 0.48, −0.04)", "valence_spin_splitting_meV": 0, "valence_spin_splitting_coefficient_α_eV_Å": 0, "conduction_spin_splitting_meV": 0, "conduction_spin_splitting_coefficient_α_eV_Å": 0}, "ground_state": {"method": "r²SCAN+rVV10", "program": "dft", "energy_above_hull_meV_per_atom": 1, "magnetic_order": "none"}, "notes_on_the_results": {"notes": ["Without the coupling, neither edge is a threefold level that lies clear of the other bands, so no split-off energy is given."]}, "run_times": {"this_property": ["r²SCAN single point (18 atoms, 24 k-points): 16 s on 4 vCPUs (AMD EPYC).", "r²SCAN single point (18 atoms, 72 k-points): 13 s on 16 vCPUs (AMD EPYC).", "r²SCAN single point with band energies, 3 runs (18 atoms, 24 k-points): from 8 s (bands at 45 k-points) to 20 s (bands at 73 k-points) on 16 vCPUs (AMD EPYC), summing to 37 s.", "r²SCAN single point with band energies (18 atoms, 24 k-points, bands at 5 k-points): 17 s on 4 vCPUs (AMD EPYC).", "r²SCAN+SOC single point with band energies (18 atoms, 24 k-points, with a search for the band edges over many further k-points): 20 s on 16 vCPUs (AMD EPYC).", "Together these used 21 vCPU-minutes."]}}